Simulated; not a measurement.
{"formula": "Hg3BeSe4", "space_group": "I-42m", "property": "dielectric response", "method": {"name": "r²SCAN perturbation theory for the field, and r²SCAN+rVV10 finite displacements for the vibrations, at 0 K", "program": "dft", "known_error": "In our tests against measurements, in r²SCAN, electronic permittivities were typically 5% off (81 crystals)."}, "notes": ["The values leave out spin–orbit coupling."], "caution": "Some of these results are doubtful; see the notes after them.", "structure": {"cell": {"a": 5.894, "c": 11.666}, "sites": [["Hg", "2a", 0, 0, 0], ["Hg", "4d", 0, 0.5, 0.25], ["Be", "2b", 0, 0, 0.5], ["Se", "8i", 0.2191, 0.2191, 0.3886]], "relaxed_in": "r²SCAN+rVV10", "starting_structure": "a calculated one from the Alexandria database"}, "values": {"static_permittivity": null, "electronic_permittivity": null, "ionic_permittivity": null, "refractive_index": null, "principal_refractive_indices": null, "birefringence": null, "reflectance_below_the_gap": null, "electronic_polarisability_Å3_per_formula_unit": null, "static_permittivity_tensor": null, "electronic_permittivity_tensor": null, "born_charges_e": null, "infrared_active_frequencies_cm-1": null, "permittivity_that_each_adds": null, "other_optical_frequencies_cm-1": null, "highest_polar_longitudinal_frequency_cm-1": null}, "ground_state": {"method": "r²SCAN+rVV10", "program": "dft", "energy_above_hull_meV_per_atom": 38, "magnetic_order": "none"}, "notes_on_the_results": {"notes": ["The numbers that follow are only as calculated, and are too unsure to count as results. In r²SCAN+rVV10 the least direct gap is only 0.30 eV, just under our limit of 0.3 eV, below which the response to a field may not be converged.", "Electronic permittivity ε∞, with the ions held: 10.61 in the plane of a and b and 9.78 along c, with a mean of 10.33. Well below the gap and above the vibrations, the mean gives a refractive index of 3.215, and the birefringence is 0.129, with the lower index for a field along c. The least direct gap is only 0.30 eV in r²SCAN, whose gaps are usually too narrow, so the electronic permittivity and the figures that follow from it may be too large. In our tests r²SCAN's ε∞ was 7% above measurement in GaAs, but 29% in Cu₂O, whose band edge has d states.", "Born charges in e, as means over directions: Hg1 +2.84 (principal values +2.52, +3.01 and +3.01), Hg2 +2.92, Be +1.68, Se −2.59 (principal values −2.97, −2.50 and −2.31).", "Static permittivity, with the ions free and the cell held: 22.0 in the plane of a and b and 19.6 along c, with a mean of 21.2. Of the 10.8 that the ions add to the mean permittivity, 3.51 comes from the vibration at 116 cm⁻¹ (kinetic energy 53% Se and 46% Hg), 2.26 from that at 48 cm⁻¹ (80% Hg and 18% Se) and 1.59 from that at 124 cm⁻¹ (51% Se and 47% Hg). The lowest vibration that adds 0.1 or more is at 18 cm⁻¹ (83% Hg and 17% Se), and adds 1.22. The polar vibrations' mean frequency, weighted by what each adds and taken over inverse squares, is 43 cm⁻¹.", "Optical vibrations at Γ, without the longitudinal shift, in cm⁻¹: 18* (×2), 28, 40*, 48* (×2), 116* (×2), 124*, 167, 167* (×2), 167*, 168, 175* (×2), 191, 198, 440* (×2), 453*. Those marked * are infrared-active. The lowest optical vibration's kinetic energy is 83% Hg and 17% Se, and the highest one's 94% Be. With the field that a long polar wave brings, the highest frequency in any direction is 464 cm⁻¹.", "The lowest frequency is too near zero to tell whether the crystal would distort, since for such a vibration a real one under 20 cm⁻¹ can't be told from an imaginary one.", "The remaining notes are on the crystal's structure and ground state.", "In r²SCAN+rVV10, a gap as narrow as this crystal's is often half the real one, or less."]}, "run_times": {"this_property": ["r²SCAN+rVV10 finite-difference Γ-point phonons with their ground state (8 atoms, 200 k-points): 96 s on 16 vCPUs (AMD EPYC).", "r²SCAN DFPT permittivity and Born charges with their ground state (8 atoms, 200 k-points, further k-points of its own for the field's response): 38 s on 16 vCPUs (AMD EPYC).", "Together these used 36 vCPU-minutes."]}}